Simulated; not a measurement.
{"formula": "Ca3LaPt2", "space_group": "Pmc2_1", "property": "electric field gradients and quadrupole couplings", "method": {"name": "r²SCAN", "program": "dft", "known_error": "These runs use's own PAW data, which differ from the ground state's."}, "notes": ["The gradients are for atoms at rest. Vzz is the tensor's principal value of largest size. A coupling is the size of eQVzz/h, for the isotope's tabulated quadrupole moment Q (Stone, IAEA, INDC(NDS)-0833, 2021). A site's number counts its element's sites in the structure's order.", "Spin–orbit coupling is left out, which can move the gradients at and beside Pt. In our tests it moved some heavy elements' by next to nothing, and Bi's in Bi₂Se₃ by over half."], "caution": "Some of these results are doubtful; see the notes after them.", "values": {"sites": {"Ca1": {"Vzz_1e21_V_per_m2": 0.81, "asymmetry": 0.38, "isotope": "43Ca", "quadrupole_coupling_size_MHz": 0.798, "highest_NQR_line_MHz": 0.168}, "Ca2": {"Vzz_1e21_V_per_m2": -1.42, "asymmetry": 0.85, "isotope": "43Ca", "quadrupole_coupling_size_MHz": 1.4, "highest_NQR_line_MHz": 0.276}, "Ca3": {"Vzz_1e21_V_per_m2": -1.59, "asymmetry": 0.08, "isotope": "43Ca", "quadrupole_coupling_size_MHz": 1.57, "highest_NQR_line_MHz": 0.336}, "La": {"Vzz_1e21_V_per_m2": 4.61, "asymmetry": 0.5, "isotope": "139La", "quadrupole_coupling_size_MHz": 23.0, "highest_NQR_line_MHz": 4.79}, "Pt1": {"Vzz_1e21_V_per_m2": -17.7, "asymmetry": 0.07, "Vzz_axis": "at 83° to its shortest bond (to Ca)"}, "Pt2": {"Vzz_1e21_V_per_m2": -5.62, "asymmetry": 0.27, "Vzz_axis": "at 60° to its shortest bond (to Ca)"}}}, "structure": {"cell": {"a": 4.558, "b": 9.327, "c": 7.594}, "sites": [["Ca", "2a", 0, 0.0857, 0], ["Ca", "2a", 0, 0.3123, 0.3812], ["Ca", "2b", 0.5, 0.1709, 0.6644], ["La", "2b", 0.5, 0.4148, 0.0376], ["Pt", "2a", 0, 0.3698, 0.7721], ["Pt", "2b", 0.5, 0.1466, 0.2571]], "relaxed_in": "r²SCAN", "starting_structure": "a calculated one from the Alexandria database"}, "ground_state": {"method": "r²SCAN", "program": "dft", "energy_above_hull_meV_per_atom": 47, "magnetic_order": "none"}, "notes_on_the_results": {"notes": ["By Löwdin's projections in the DFT code, Pt1's d orbitals hold 9.11 electrons, and dxy + dx²−y² − (dxz + dyz)/2 − dz² is −0.02, with z along the axis of Vzz; Pt2's d orbitals hold 9.16 electrons, and dxy + dx²−y² − (dxz + dyz)/2 − dz² is −0.03, with z along the axis of Vzz. These counts move charge from anions to cations, so they compare only between sites with like neighbours, and to about 0.03 electron. A positive imbalance makes Vzz more positive, but uneven p orbitals, which aren't counted, often outweigh it.", "The gradient at Pt1 and Pt2 is what is left of large parts that cancel.", "At Ca1, Ca2, Ca3 and La, a coarser mesh of k-points may change the gradient by up to a quarter, or by 0.04 × 10²¹ V/m² where it is small.", "We haven't compared a gradient at Pt1 and Pt2 with measurement, so the known error doesn't cover it.", "Where the asymmetry is near 1, Vzz's sign and axis say little."]}, "run_times": {"this_property": ["r²SCAN single point with electric field gradients (12 atoms, 600 k-points): 2.1 min on 4 vCPUs (Intel Xeon).", "r²SCAN single point with electric field gradients on a coarser k-mesh as a check (12 atoms, 280 k-points): 2.9 min on 4 vCPUs (Intel Xeon).", "r²SCAN single point (12 atoms, 280 k-points): 23 s on 16 vCPUs (AMD EPYC).", "Together these used 26 vCPU-minutes."]}}